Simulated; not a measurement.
{"material": "amorphous SiO₂/largely crystalline HfO₂ with an oxide layer of 75% P and 25% Po", "family": "dipole layers between amorphous silica and largely crystalline hafnia", "design": {"dopant": "P", "codopant": "Po", "share": 25}, "added_cations_1e14_per_cm2": {"P": 5.44, "Po": 1.81}, "method": "Learned potentials made this structure. NEP89 quenched the two films, and PET-MAD relaxed them, and then, with every mass set to 25 u, melted the middle of the stack at 5000 K, held it at 3200 K for 4.5 ps, cooled it to 1400 K in 9 ps and then to 100 K, and relaxed it. r²SCAN at 500 eV (PAW, Γ point, dipole correction) then relaxed it for up to 12 steps, towards 0.12 eV/Å. Atoms tagged 0 stayed where the potentials put them, and those tagged 2 moved as one body. The undoped stacks' and crystalline oxides' values were calculated beforehand in the DFT code, with the same PAW files. A threshold shift is the vacuum step of a blank, which is the same stack with a layer of HfO₂, less this stack's. In trials with P alone, no chain of bonds joined the silica to the hafnia in 3 of 16 cells. The shift of such a cell is that of two separate faces with the oxide between them, and not of a bonded gate stack.", "check_against_measurements": "This method missed its check: for six elements, differences between mean shifts were 0.32 V off, where 0.25 was allowed and predicting no change gives 0.44. That supports a large change's direction, and not its size. The other quantities are unchecked. No measured shift was compared for P. No measured shift was compared for Po.", "limits": "There is no silicon channel, gate metal or fixed charge, and the layer was put at the interface by hand. The potentials have no explicit long-range electrostatics. PET-MAD's energies favour large dipoles more than r²SCAN's do, so it probably exaggerates differences between layers. The slab's free faces can set its gap. The melt's height is fixed by an assumed volume for each oxide, which the added thickness mostly repeats.", "note": "This is one small glass. Its step scatters from glass to glass by 0.6 to 1.2 V, depending on the layer, so only the mean of many is a prediction. A state's shares are as the DFT code divides it among the atoms, and another division would give other shares.", "zero_of_the_shifts": "The blank only adds HfO₂ to HfO₂, which should shift nothing, yet its vacuum step lies 0.26 ± 0.05 V from that of the stack with no layer, for an unknown cause. So the zero of these shifts is unsure by about that much, and those from the blank were mostly more negative than the measured ones.", "threshold_shift_of_all_cells_V": {"mean": -1.216, "standard_error": 0.086, "cells": 121, "mean_from_the_stack_with_no_layer": -0.967}, "r2SCAN": {"vacuum_step_hafnia_less_silica_eV": -0.421, "slab_gap_eV": 2.835, "highest_filled_state_shares": {"O": 0.96, "Si": 0.0, "Hf": 0.04, "Po": 0.0, "P": 0.0}, "lowest_empty_state_shares": {"O": 0.46, "Si": 0.01, "Hf": 0.05, "Po": 0.47, "P": 0.01}, "threshold_shift_V": -1.268, "largest_force_left_eV_per_angstrom": 0.09, "dopants": {"P": {"effective_coordination_number": 3.96, "oxygen_bond_angstrom": 1.536, "share_of_its_oxygens_on_Si": 0.09, "share_of_its_oxygens_on_Hf": 0.74}, "Po": {"effective_coordination_number": 3.86, "oxygen_bond_angstrom": 2.103, "share_of_its_oxygens_on_Si": 0.33, "share_of_its_oxygens_on_Hf": 0.44}}, "Si_O_Si_bridges": 45, "oxygens_on_one_Si": 6, "O_O_bonds": 0}, "structure_from_the_learned_potentials": {"cell_angstrom": [10.5, 10.5, 30.0], "elements": "O O O O O O O O O Si O O Si Si O Si Si Si O O O O O O O Si O O O O O Si O O O O O O O O O O Si Si Si O Si O O O Si O O O Si Si O O Si Si Si O Si O Si Si O O Si O Si Si O Hf O O O O O O O Hf Hf O O O Hf Hf O Hf O O O Hf Hf O Hf O O O Hf O O O O O O Hf O O O O Hf O O Hf O Hf Hf O O O O Hf O Hf O O O O O Hf O Hf Hf O Hf Hf O Hf O Hf O O O O Po O O O P O P P O O O O O O P O O P Po O O O O P O", "tags": "100100010010101110101101110110001101111000110010000000101110111110110000222121121221112121122211111112121211212221111122122112111222221221222122111111111111111111111111111", "positions_angstrom": [[2.385, 2.584, 10.126], [7.977, 2.748, 6.79], [0.426, 9.484, 7.372], [3.0, 8.562, 13.048], [2.584, 2.646, 5.662], [4.185, 0.449, 6.123], [9.515, 9.741, 5.185], [1.414, 5.67, 9.657], [2.039, 4.202, 7.688], [7.746, 1.691, 7.985], [0.322, 10.036, 12.199], [6.371, 1.012, 7.528], [3.248, 1.862, 8.964], [0.568, 9.525, 5.746], [6.035, 4.039, 13.044], [5.081, 4.33, 9.091], [1.444, 5.809, 11.257], [9.56, 9.828, 8.16], [6.375, 10.169, 10.208], [1.297, 8.131, 5.248], [8.532, 6.213, 10.022], [4.418, 2.942, 8.471], [8.597, 4.931, 5.548], [8.818, 8.326, 11.748], [7.501, 2.047, 9.554], [2.293, 2.913, 11.715], [0.085, 3.268, 6.16], [7.823, 6.096, 12.489], [5.208, 7.24, 12.525], [8.351, 9.051, 7.404], [9.152, 0.88, 7.99], [5.559, 10.349, 6.781], [3.749, 2.755, 12.422], [0.2, 0.82, 14.56], [2.138, 6.81, 7.424], [4.004, 0.592, 9.62], [9.814, 9.518, 9.72], [6.122, 1.828, 11.723], [1.712, 4.394, 11.967], [9.245, 4.48, 8.132], [2.243, 1.184, 7.814], [7.773, 6.522, 7.499], [8.941, 6.731, 11.5], [3.856, 7.796, 11.862], [9.147, 3.828, 6.624], [1.614, 5.299, 5.365], [5.243, 3.163, 11.959], [8.038, 7.598, 5.162], [1.598, 0.23, 5.412], [6.657, 4.666, 8.759], [1.607, 3.85, 6.17], [4.051, 5.562, 8.682], [10.165, 6.702, 6.528], [6.602, 9.758, 5.642], [7.112, 1.008, 10.76], [1.216, 6.734, 6.089], [1.181, 1.977, 12.379], [4.86, 9.755, 14.189], [4.932, 9.765, 9.575], [2.69, 1.112, 6.245], [7.298, 4.914, 13.469], [2.749, 6.702, 11.502], [9.498, 9.734, 11.302], [4.213, 8.652, 10.515], [1.006, 0.622, 13.225], [8.066, 5.465, 8.68], [5.057, 4.137, 10.688], [8.455, 0.47, 11.496], [8.619, 6.443, 6.126], [5.19, 9.317, 8.013], [2.451, 5.576, 8.436], [8.099, 9.102, 5.792], [5.65, 3.912, 23.02], [4.18, 7.413, 24.407], [2.885, 2.166, 24.782], [6.77, 3.565, 18.481], [5.327, 9.162, 24.833], [4.872, 4.038, 20.553], [9.283, 9.18, 20.591], [8.18, 3.914, 22.83], [6.921, 8.062, 19.029], [6.767, 5.662, 23.311], [1.516, 2.166, 23.308], [2.03, 2.11, 21.157], [7.07, 5.814, 21.156], [8.098, 5.867, 18.014], [1.517, 9.164, 23.305], [2.926, 7.259, 16.634], [0.078, 2.162, 24.834], [1.707, 0.426, 20.01], [4.504, 7.117, 15.311], [2.886, 9.167, 24.78], [2.884, 5.669, 24.781], [4.18, 0.413, 24.41], [6.865, 3.927, 20.484], [3.438, 3.247, 18.496], [2.989, 3.805, 20.679], [1.6, 9.174, 21.039], [0.814, 3.222, 19.207], [8.26, 0.834, 16.316], [7.218, 1.697, 17.675], [2.93, 7.414, 22.823], [10.472, 5.165, 17.688], [5.325, 5.662, 24.833], [0.293, 2.837, 16.208], [8.135, 5.666, 24.787], [5.134, 1.513, 17.445], [6.63, 4.935, 16.881], [0.4, 3.915, 23.021], [7.013, 0.357, 19.117], [0.401, 7.415, 23.02], [0.079, 9.164, 24.833], [9.431, 7.414, 24.413], [7.024, 2.068, 21.204], [5.475, 6.431, 17.74], [5.243, 9.671, 19.734], [0.915, 0.453, 18.172], [10.23, 0.74, 16.491], [4.179, 3.912, 24.411], [8.18, 0.414, 22.828], [6.799, 9.298, 21.217], [8.137, 2.166, 24.788], [8.182, 7.413, 22.829], [1.677, 3.749, 17.358], [2.094, 5.584, 20.977], [6.768, 2.165, 23.313], [4.446, 8.09, 20.523], [4.958, 8.869, 17.844], [9.882, 7.574, 17.648], [2.93, 0.415, 22.824], [5.652, 0.415, 23.021], [9.433, 0.413, 24.411], [0.402, 0.414, 23.017], [1.516, 5.666, 23.307], [2.617, 7.519, 20.496], [5.327, 2.163, 24.837], [6.768, 9.164, 23.31], [8.26, 0.33, 20.775], [5.654, 7.413, 23.02], [9.43, 3.914, 24.414], [8.136, 9.167, 24.786], [8.094, 7.585, 20.701], [2.928, 3.915, 22.826], [0.078, 5.665, 24.835], [2.473, 7.531, 18.534], [2.951, 2.389, 16.349], [9.784, 4.494, 15.243], [9.98, 9.238, 15.912], [1.072, 7.273, 15.816], [10.024, 1.505, 20.521], [4.189, 2.681, 17.19], [9.216, 2.075, 18.306], [6.107, 7.841, 17.735], [9.887, 2.725, 19.55], [9.009, 3.807, 20.098], [9.214, 6.844, 15.302], [8.625, 3.969, 13.615], [9.67, 6.508, 19.812], [2.593, 0.322, 13.661], [3.63, 0.255, 19.697], [9.544, 6.19, 18.333], [6.802, 5.655, 14.854], [0.0, 6.332, 11.793], [10.16, 7.763, 16.074], [6.067, 7.858, 14.373], [2.552, 5.3, 16.654], [5.029, 3.78, 16.507], [8.194, 3.818, 16.239], [6.945, 8.083, 16.498], [3.329, 9.569, 14.198], [2.792, 9.16, 15.541]]}, "structure_after_r2SCAN": {"cell_angstrom": [10.5, 10.5, 30.0], "elements": "O O O O O O O O O Si O O Si Si O Si Si Si O O O O O O O Si O O O O O Si O O O O O O O O O O Si Si Si O Si O O O Si O O O Si Si O O Si Si Si O Si O Si Si O O Si O Si Si O Hf O O O O O O O Hf Hf O O O Hf Hf O Hf O O O Hf Hf O Hf O O O Hf O O O O O O Hf O O O O Hf O O Hf O Hf Hf O O O O Hf O Hf O O O O O Hf O Hf Hf O Hf Hf O Hf O Hf O O O O Po O O O P O P P O O O O O O P O O P Po O O O O P O", "tags": "100100010010101110101101110110001101111000110010000000101110111110110000222121121221112121122211111112121211212221111122122112111222221221222122111111111111111111111111111", "positions_angstrom": [[2.411, 2.62, 10.103], [7.977, 2.748, 6.79], [0.426, 9.484, 7.372], [3.027, 8.533, 13.066], [2.584, 2.646, 5.662], [4.185, 0.449, 6.123], [9.515, 9.741, 5.185], [1.418, 5.668, 9.658], [2.039, 4.202, 7.688], [7.746, 1.691, 7.985], [0.324, 10.016, 12.197], [6.371, 1.012, 7.528], [3.26, 1.875, 8.949], [0.568, 9.525, 5.746], [6.022, 4.068, 13.035], [5.082, 4.327, 9.079], [1.454, 5.807, 11.256], [9.56, 9.828, 8.16], [6.371, 10.177, 10.212], [1.297, 8.131, 5.248], [8.54, 6.218, 10.013], [4.426, 2.947, 8.438], [8.597, 4.931, 5.548], [8.812, 8.319, 11.745], [7.502, 2.047, 9.554], [2.302, 2.917, 11.696], [0.085, 3.268, 6.16], [7.847, 6.072, 12.48], [5.236, 7.249, 12.494], [8.351, 9.051, 7.404], [9.152, 0.88, 7.99], [5.559, 10.349, 6.781], [3.752, 2.748, 12.413], [0.265, 0.856, 14.535], [2.138, 6.81, 7.424], [4.018, 0.611, 9.611], [9.812, 9.51, 9.719], [6.143, 1.839, 11.738], [1.718, 4.394, 11.968], [9.245, 4.48, 8.132], [2.243, 1.184, 7.814], [7.773, 6.522, 7.499], [8.951, 6.725, 11.493], [3.868, 7.793, 11.857], [9.147, 3.828, 6.624], [1.614, 5.299, 5.365], [5.246, 3.167, 11.961], [8.038, 7.598, 5.162], [1.598, 0.23, 5.412], [6.657, 4.666, 8.759], [1.607, 3.85, 6.17], [4.051, 5.562, 8.682], [10.165, 6.702, 6.528], [6.602, 9.758, 5.642], [7.116, 1.012, 10.762], [1.216, 6.734, 6.089], [1.19, 1.952, 12.312], [4.901, 9.763, 14.148], [4.93, 9.774, 9.574], [2.69, 1.112, 6.245], [7.313, 4.901, 13.47], [2.76, 6.699, 11.498], [9.498, 9.726, 11.303], [4.202, 8.67, 10.517], [1.035, 0.617, 13.19], [8.066, 5.465, 8.68], [5.052, 4.114, 10.672], [8.453, 0.458, 11.498], [8.619, 6.443, 6.126], [5.19, 9.317, 8.013], [2.451, 5.576, 8.436], [8.099, 9.102, 5.792], [5.837, 3.983, 22.999], [4.367, 7.484, 24.386], [3.072, 2.237, 24.761], [6.822, 3.643, 18.476], [5.514, 9.233, 24.812], [4.985, 4.095, 20.522], [9.409, 9.243, 20.541], [8.367, 3.985, 22.809], [7.047, 8.148, 18.965], [6.954, 5.733, 23.29], [1.703, 2.236, 23.286], [2.166, 2.175, 21.122], [7.206, 5.886, 21.124], [8.156, 5.939, 17.944], [1.704, 9.235, 23.284], [2.991, 7.31, 16.638], [0.265, 2.233, 24.813], [1.828, 0.495, 19.985], [4.535, 7.124, 15.284], [3.072, 9.238, 24.759], [3.071, 5.74, 24.76], [4.367, 0.483, 24.389], [6.974, 3.992, 20.485], [3.509, 3.267, 18.462], [3.111, 3.882, 20.68], [1.754, 9.247, 21.015], [0.908, 3.302, 19.183], [8.36, 0.878, 16.296], [7.317, 1.781, 17.63], [3.117, 7.485, 22.802], [10.496, 5.185, 17.617], [5.512, 5.733, 24.812], [0.346, 2.892, 16.136], [8.322, 5.736, 24.766], [5.228, 1.574, 17.38], [6.637, 5.003, 16.899], [0.587, 3.986, 23.0], [7.134, 0.457, 19.083], [0.588, 7.486, 22.999], [0.266, 9.235, 24.812], [9.618, 7.485, 24.392], [7.168, 2.132, 21.182], [5.522, 6.532, 17.739], [5.366, 9.766, 19.701], [1.029, 0.524, 18.133], [10.322, 0.769, 16.472], [4.366, 3.983, 24.39], [8.367, 0.485, 22.807], [6.937, 9.371, 21.183], [8.323, 2.237, 24.767], [8.369, 7.484, 22.808], [1.739, 3.773, 17.329], [2.237, 5.665, 20.966], [6.954, 2.235, 23.292], [4.598, 8.162, 20.464], [5.072, 8.987, 17.803], [9.962, 7.611, 17.596], [3.117, 0.486, 22.803], [5.839, 0.485, 23.0], [9.62, 0.484, 24.39], [0.588, 0.485, 22.996], [1.702, 5.737, 23.286], [2.77, 7.596, 20.497], [5.514, 2.234, 24.816], [6.955, 9.235, 23.289], [8.388, 0.396, 20.75], [5.841, 7.484, 22.999], [9.617, 3.984, 24.393], [8.323, 9.238, 24.765], [8.208, 7.661, 20.678], [3.114, 3.985, 22.805], [0.264, 5.735, 24.814], [2.581, 7.603, 18.528], [3.019, 2.42, 16.311], [9.752, 4.48, 15.263], [10.054, 9.272, 15.87], [1.149, 7.302, 15.773], [10.151, 1.573, 20.488], [4.253, 2.719, 17.156], [9.314, 2.146, 18.28], [6.193, 7.931, 17.701], [9.987, 2.79, 19.523], [9.109, 3.873, 20.063], [9.293, 6.88, 15.251], [8.614, 3.935, 13.647], [9.742, 6.546, 19.752], [2.628, 0.314, 13.597], [3.748, 0.337, 19.654], [9.602, 6.234, 18.28], [6.842, 5.684, 14.84], [0.01, 6.337, 11.782], [10.236, 7.795, 16.023], [6.084, 7.848, 14.342], [2.598, 5.351, 16.695], [5.064, 3.847, 16.482], [8.166, 3.802, 16.248], [6.986, 8.115, 16.424], [3.373, 9.584, 14.175], [2.847, 9.22, 15.535]]}, "run_times": ["melt and quench of 2 cells with the learned potential PET-MAD, 64 runs (171 atoms): 2,550 to 6,141 s each on 4 vCPUs (AMD EPYC, Intel Xeon).", "r²SCAN relaxation, 126 runs (171 atoms): 370 to 3,231 s each on 16 vCPUs (AMD EPYC, Intel Xeon).", "HSE06 single point, 4 runs (171 atoms): 713 to 1,000 s each on 16 vCPUs (AMD EPYC)."]}